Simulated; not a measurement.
{"series": "Guests put into the same voids of amorphous Ta₄N₅, in which only the guest changes", "guest": "Li", "host": "amorphous Ta₄N₅", "what": "One extra Li atom, put in turn into each cell's roomiest void and the roomiest that lies 4.5 Å or more from that, and the lowest way that was found out of the place in which it comes to rest. That can be the site of a host atom, which it has pushed away. These are single hops, often uphill or with neighbours moving too, and not a path across the film.", "method": "Plane-wave PAW DFT in our DFT code, in neutral cells at the host's own lattice, with a Gaussian smearing of 0.1 eV and no vibrational terms. r²SCAN relaxed the atoms to about 0.025 eV/Å, and ran climbing-image elastic bands to 0.06, at the one k-point (¼, ¼, ¼) and without the program's default test that a top has only one unstable direction. Its energies are single points with a search for lower electronic states, on a shifted 2×2×2 mesh, with a smooth cutoff centred on 510 eV, and are extrapolated to no smearing. PBEsol and RPBE have the same structures, scaled to the host's volume in that functional, with no relaxation or search of their own, so a very low barrier can come out negative. They start from r²SCAN's state, or for a foreign guest from V to Ni afresh, with a moment on it.", "search": "The learned potential PET-MAD-S 1.6 let the guest fall, up to six times, to any lower state that it found within 2 Å or behind a barrier under 0.3 eV. It then pulled it in up to 16 directions until it rested in a well 2 Å or more away, and relaxed up to six of those paths. r²SCAN ran up to four of the lowest. From r²SCAN's start, another learned potential then made bands to up to 32 points around the guest, and r²SCAN ran up to three of the lowest. Where r²SCAN met a lower start, both searches proposed again from there, for up to six rounds in all. r²SCAN's lowest band from the last start that moves the guest 1.8 Å or more is given, with any that ends in a well preferred.", "definitions": "The solution energy is the cell's with the guest, less the host's and that of an atom of the guest's element. Where the host relaxed to a lower state once the guest was taken out, that state is the reference (host_settled_by_eV). The barrier is the path's top over its start, and the top over the element is the sum of those two. Any settling of the glass along the path counts in its top and end. An element's reference is its crystal, relaxed in each functional: body-centred cubic Li. A rate is (kT/h) exp(−barrier/kT), with that prefactor assumed, for a guest that is already at the start. It ignores the hop back, and so is no rate of diffusion. Neighbours lie within 0.45 Å of the sum of the two covalent radii. Charges and volumes are Bader's, and are null where the program warned of unstable basins at or beside the guest, and for Be, whose charges proved erratic. Moments are Hirshfeld's, and in a host that is otherwise no magnet a small one on the cell alone may be an artefact. atoms_near lists those within 3.6 Å of the guest, by their x, y and z from it in Å. band is at the one k-point, and gives each image's distance of the guest from its start in Å, and its energy in eV. Of the other bands, an unfinished one was usually stopped as too high, so its top is no saddle, and one to no well ends under 0.05 eV below its top. band's_warnings are the program's own codes. estimated_change_at_a_relaxed_volume_eV comes from the pressures and the bulk modulus, and isn't included in any value.", "lab_check": "This missed its check. It rests on three loose measurements of Cu's activation energy, with a mark of 25% on average. The last probably includes the energy of solution, and our mean top over the element is 58% under it. We found no value that we could use for amorphous Ta–N, Ta–Si–N, Ti–Si–N, W–N or a carbide. In 32 scored cases in metallic glasses the same barrier was on average 53% off, and too low in all. So these single hops' barriers and rates shouldn't be taken for those of long-range diffusion. No solution energy was checked.", "known_errors": "Sites differ, so in nitrides and carbides a case's mean solution energy has a standard error of about 0.24 eV (34% of its typical size), and its mean barrier one of 0.23 eV (18%). In other hosts those are 0.16 eV (26%) and 0.18 eV (16%). A missed path leaves a barrier too high, and a missed site leaves a solution energy too high and usually its barrier too low. A settling of the glass that no run exposed counts as binding, and leaves a solution energy too low. The later rounds of the search lowered the first round's top by over 0.1 eV in 161 of 791 voids. In 5% of hops the motion across the top is chiefly the host's, so the barrier of the guest's own step may differ. In 15 cases, a search twice as hard from another seed moved 90 solution energies by a mean of 0.24 eV (31% of their mean size): 22 down and 14 up by over 0.1 eV, and at worst by 2.0. It moved 88 barriers by a mean of 0.29 eV (22% of their mean size): 22 down and 24 up by over 0.1 eV, and at worst by 2.5. It moved those 15 cases' mean barriers by a mean of 0.16 eV (12% of their mean size). Going from the one k-point to the mesh moved 1309 barriers of voids and vacancies by a mean of 0.05 eV (5% of their mean size), and a 3×3×3 mesh then moved 16 voids' barriers by a mean of 0.02 eV (1% of their mean size). VASP's r²SCAN, on the same structures, differed from 23 barriers by a mean of 0.005 eV (0.5% of their mean size). The test of a top's order left 13 voids' barriers unchanged, 12 of them in metallic glasses. Three more, in trial cells of nitrides, gave no comparison, as the repeat found a lower start. No larger cell was tried.", "the_host": {"cells": "3 periodic cells with no surface, chosen from four or five for a low energy and no strong Bragg peak, though so small a cell can be partly ordered or demixed. Learned potentials quenched them from the melt (NEP89, under 1 GPa, at about 600 K/ps), with springs to keep hot anions from pairing. The learned PET-MAD-S 1.6 annealed each briefly and kept whichever of 330 or more local disturbances, swaps of unlike atoms among them, lowered it, and r²SCAN relaxed it to about zero stress. Such a glass can still settle further, and a deposited film can be more porous, less pure or crystalline.", "atoms_in_a_cell": {"N": 65, "Ta": 52}, "in_r²SCAN_without_spin": {"density_g_cm3": 12.26, "one_cell's_rough_bulk_modulus_GPa": 240, "states_at_the_Fermi_level_per_eV_and_atom": 0.22, "mean_Bader_charges_e": {"N": -1.66, "Ta": 2.08}}}, "over_the_voids": {"solution_energy_eV": {"count": 6, "mean": {"r²SCAN": -0.99, "PBEsol": -1.18, "RPBE": -0.79}, "r²SCAN's_range": [-1.59], "r²SCAN's_standard_error": 0.26, "methods'_agreement_beyond_0.05_eV": {"on_each_member's_sign": {"agree": 5, "disagree": 1}, "on_each_pair's_order": {"agree": 14, "disagree": 0, "too_close_to_tell": 1}}}, "barrier_eV": {"count": 6, "mean": {"r²SCAN": 1.09, "PBEsol": 1.11, "RPBE": 1.01}, "r²SCAN's_range": [0.62, 1.91], "r²SCAN's_standard_error": 0.2, "methods'_agreement_beyond_0.05_eV": {"on_each_member's_sign": {"agree": 6, "disagree": 0}, "on_each_pair's_order": {"agree": 12, "disagree": 0, "too_close_to_tell": 3}}}, "top_over_the_element_eV": {"count": 6, "mean": {"r²SCAN": 0.1, "PBEsol": -0.07, "RPBE": 0.23}, "r²SCAN's_range": [-0.91], "r²SCAN's_standard_error": 0.31, "methods'_agreement_beyond_0.05_eV": {"on_each_member's_sign": {"agree": 4, "disagree": 0, "too_close_to_tell": 2}, "on_each_pair's_order": {"agree": 15, "disagree": 0}}}}, "voids": [{"cell": 1, "doubts": ["Some of these results are doubtful; see the notes after them."], "solution_energy_eV": {"r²SCAN": -1.59, "PBEsol": -1.7, "RPBE": -1.33}, "barrier_eV": {"r²SCAN": 0.68, "PBEsol": 0.64, "RPBE": 0.65}, "top_over_the_element_eV": {"r²SCAN": -0.91, "PBEsol": -1.06, "RPBE": -0.69}, "end_over_start_eV": {"r²SCAN": 0.51, "PBEsol": 0.47, "RPBE": 0.49}, "log10_of_the_hop's_rate_per_s": {"100 °C": {"r²SCAN": 3.7, "PBEsol": 4.2, "RPBE": 4.2, "spread": 0.5}, "400 °C": {"r²SCAN": 8.1, "PBEsol": 8.3, "RPBE": 8.3, "spread": 0.2}}, "host_settled_by_eV": {"r²SCAN": 1.74}, "in_r²SCAN": {"start's_distance_from_the_void_Å": 0.3, "at_the_start": {"neighbours": {"N": {"count": 5, "shortest_Å": 2.06, "mean_Å": 2.21}, "Ta": {"count": 7, "shortest_Å": 2.85, "mean_Å": 3.05}}, "charge_e": 0.89, "volume_Å³": 3.1, "moment_μB": 0.0, "atoms_near": "N -1.44 -0.82 1.22; N 1.18 -0.08 1.75; N -0.90 1.13 -1.65; N 1.85 0.36 -1.32; N -0.74 -1.64 -1.54; N 1.24 2.43 0.39; Ta 2.65 -0.93 0.52; Ta -0.56 -0.09 2.85; Ta 0.49 -0.34 -2.90; Ta 0.72 2.38 -1.69; Ta -2.12 -2.35 0.18; Ta -2.35 -0.10 -2.12; Ta -3.06 0.67 1.00; N 1.82 -2.78 -0.09; N -2.09 2.50 0.87; N -3.35 -0.73 -0.55; Ta -0.31 3.27 1.32; Ta 0.56 -3.12 -1.62"}, "host_atoms_displaced_over_1_Å_at_the_start": {"N": 11, "Ta": 1}, "rise_in_the_cell's_pressure_on_insertion_GPa": 0.17, "estimated_change_at_a_relaxed_volume_eV": {"solution_energy": 0.0, "barrier": 0.0}, "at_the_top": {"neighbours": {"N": {"count": 3, "shortest_Å": 1.95, "mean_Å": 2.01}, "Ta": {"count": 6, "shortest_Å": 2.58, "mean_Å": 2.93}}, "charge_e": 0.88, "volume_Å³": 3.0, "moment_μB": 0.0, "atoms_near": "N -1.73 0.71 0.56; N 1.51 -1.03 -0.83; N 0.91 1.53 1.03; N -1.01 -0.02 -2.28; Ta 2.44 0.80 -0.22; Ta -2.47 -0.75 -0.57; N -1.16 -2.28 -0.97; Ta -0.83 1.58 2.12; Ta 0.30 -1.49 -2.43; N 0.55 -2.67 1.14; N 0.02 -0.07 3.02; Ta 2.03 0.58 2.55; N 1.63 2.07 -2.09; Ta 2.42 -2.28 0.66; N -2.77 -1.80 1.25"}, "moving_most_across_the_top": "the guest", "at_the_end": {"neighbours": {"N": {"count": 4, "shortest_Å": 2.03, "mean_Å": 2.2}, "Ta": {"count": 8, "shortest_Å": 2.73, "mean_Å": 2.94}}, "charge_e": 0.88, "volume_Å³": 3.0, "moment_μB": 0.0}, "jump_Å": 2.62, "neighbours_left_behind": 7, "other_atoms_that_moved_over_1_Å": [], "band": [[0.0, 0.0], [0.5, 0.12], [0.9, 0.34], [1.6, 0.63], [1.8, 0.67], [2.2, 0.59], [2.6, 0.49]], "other_bands'_tops_eV": ["0.67", "2.57", "3.83 (unfinished)", "4.25 (unfinished)"], "moved_with_spin": false, "rise_in_the_cell's_pressure_from_start_to_top_GPa": 0.0}, "notes_on_the_results": {"doubts": ["The host settled by 1.7 eV around this guest, so its cell is no longer quite the one that other guests met."]}}, {"cell": 1, "solution_energy_eV": {"r²SCAN": -1.21, "PBEsol": -1.27, "RPBE": -0.95}, "barrier_eV": {"r²SCAN": 1.44, "PBEsol": 1.32, "RPBE": 1.3}, "top_over_the_element_eV": {"r²SCAN": 0.23, "PBEsol": 0.05, "RPBE": 0.35}, "end_over_start_eV": {"r²SCAN": 1.0, "PBEsol": 0.94, "RPBE": 0.93}, "log10_of_the_hop's_rate_per_s": {"100 °C": {"r²SCAN": -6.6, "PBEsol": -4.9, "RPBE": -4.7, "spread": 1.9}, "400 °C": {"r²SCAN": 2.4, "PBEsol": 3.3, "RPBE": 3.4, "spread": 1.0}}, "host_settled_by_eV": {"r²SCAN": 0.03}, "in_r²SCAN": {"start's_distance_from_the_void_Å": 0.6, "at_the_start": {"neighbours": {"N": {"count": 4, "shortest_Å": 1.99, "mean_Å": 2.09}, "Ta": {"count": 6, "shortest_Å": 2.67, "mean_Å": 2.91}}, "charge_e": 0.88, "volume_Å³": 3.1, "moment_μB": 0.0, "atoms_near": "N -1.31 1.49 0.10; N -1.47 -1.41 -0.06; N 1.58 1.29 0.32; N 0.65 -1.33 1.69; Ta 0.25 -2.65 0.20; Ta 0.16 2.43 1.22; N 2.18 -1.42 -1.06; N 0.10 1.08 2.66; N 0.18 1.83 -2.34; Ta -2.71 0.46 1.18; Ta 2.04 0.22 2.18; Ta -1.87 1.39 -1.95; Ta 2.84 0.50 -1.03; N 0.04 -2.57 -1.84; Ta -0.67 -0.71 3.36; Ta -1.98 -2.26 -1.91"}, "host_atoms_displaced_over_1_Å_at_the_start": {}, "rise_in_the_cell's_pressure_on_insertion_GPa": 0.37, "estimated_change_at_a_relaxed_volume_eV": {"solution_energy": -0.01, "barrier": 0.0}, "at_the_top": {"neighbours": {"N": {"count": 3, "shortest_Å": 1.92, "mean_Å": 2.08}, "Ta": {"count": 6, "shortest_Å": 2.51, "mean_Å": 2.85}}, "charge_e": 0.86, "volume_Å³": 3.0, "moment_μB": 0.0, "atoms_near": "N 0.43 -1.73 0.73; N 1.28 0.09 -1.43; N -2.34 0.21 0.47; Ta -1.67 -1.67 0.86; N -1.55 -1.44 -1.43; Ta 0.54 1.89 -1.68; N 0.56 2.52 0.30; Ta 2.06 -1.51 -0.53; Ta -1.50 2.13 0.73; N -1.50 1.82 -1.49; N -1.16 -0.75 2.67; N 2.59 -0.73 1.61; Ta -2.92 0.07 -1.50; Ta 0.61 -1.80 2.82"}, "moving_most_across_the_top": "the guest", "at_the_end": {"neighbours": {"N": {"count": 5, "shortest_Å": 1.83, "mean_Å": 2.13}, "Ta": {"count": 7, "shortest_Å": 2.52, "mean_Å": 2.91}}, "charge_e": 0.85, "volume_Å³": 2.7, "moment_μB": 0.0}, "jump_Å": 3.7, "neighbours_left_behind": 9, "other_atoms_that_moved_over_1_Å": [], "band": [[0.0, 0.0], [0.8, 0.19], [1.5, 0.64], [2.2, 1.03], [2.8, 1.42], [3.3, 1.15], [3.7, 1.01]], "other_bands'_tops_eV": ["1.42", "2.07 (unfinished)", "2.10 (unfinished)", "2.16 (unfinished)", "2.17 (unfinished)"], "moved_with_spin": false, "rise_in_the_cell's_pressure_from_start_to_top_GPa": -0.07}}, {"cell": 2, "doubts": ["Some of these results are doubtful; see the notes after them."], "solution_energy_eV": {"r²SCAN": -1.04, "PBEsol": -1.1, "RPBE": -0.79}, "barrier_eV": {"r²SCAN": 0.95, "PBEsol": 0.88, "RPBE": 0.83}, "top_over_the_element_eV": {"PBEsol": -0.23, "RPBE": 0.04}, "end_over_start_eV": {"r²SCAN": 0.39, "PBEsol": 0.26, "RPBE": 0.28}, "log10_of_the_hop's_rate_per_s": {"100 °C": {"r²SCAN": 0.0, "PBEsol": 1.1, "RPBE": 1.7, "spread": 1.7}, "400 °C": {"r²SCAN": 6.0, "PBEsol": 6.6, "RPBE": 7.0, "spread": 1.0}}, "host_settled_by_eV": {"r²SCAN": 0.78}, "in_r²SCAN": {"start's_distance_from_the_void_Å": 0.6, "at_the_start": {"neighbours": {"N": {"count": 4, "shortest_Å": 2.02, "mean_Å": 2.19}, "Ta": {"count": 8, "shortest_Å": 2.77, "mean_Å": 3.04}}, "charge_e": 0.88, "volume_Å³": 3.2, "moment_μB": 0.0, "atoms_near": "N -1.67 1.09 -0.36; N 0.18 -0.92 -1.88; N 1.22 1.55 1.01; N -1.63 -1.76 0.29; Ta 0.21 -2.73 -0.45; Ta -0.54 2.70 0.49; Ta -1.42 0.54 -2.40; N 0.44 -2.52 1.60; Ta 2.60 -0.97 -1.28; N -0.94 0.25 2.93; Ta -1.28 -1.68 2.38; Ta 0.94 0.96 2.89; Ta -3.16 -0.33 0.38; Ta 2.41 2.05 -0.75; N 0.52 2.98 -1.24; N 2.22 0.83 -2.35"}, "host_atoms_displaced_over_1_Å_at_the_start": {"Ta": 1}, "rise_in_the_cell's_pressure_on_insertion_GPa": 0.31, "estimated_change_at_a_relaxed_volume_eV": {"solution_energy": 0.0, "barrier": 0.0}, "at_the_top": {"neighbours": {"N": {"count": 2, "shortest_Å": 1.82, "mean_Å": 1.98}, "Ta": {"count": 6, "shortest_Å": 2.52, "mean_Å": 2.87}}, "charge_e": 0.84, "volume_Å³": 3.1, "moment_μB": 0.0, "atoms_near": "N -0.48 1.74 0.19; N 0.41 -0.44 2.05; Ta 0.79 -2.21 0.92; Ta -0.94 1.07 2.12; N 2.03 -1.51 -0.66; Ta 0.87 -1.00 -2.25; Ta 0.65 2.08 -1.71; N -1.33 -2.45 0.63; N 2.13 2.23 -0.23; Ta 3.15 0.43 -1.03; Ta -1.59 -2.65 -1.41; N 0.46 0.82 -3.28; N 3.29 0.11 0.97; N -2.75 0.24 2.03; N -1.62 -0.95 -2.88; Ta -2.32 2.56 -0.40"}, "moving_most_across_the_top": "the guest", "at_the_end": {"neighbours": {"N": {"count": 4, "shortest_Å": 1.97, "mean_Å": 2.07}, "Ta": {"count": 8, "shortest_Å": 2.62, "mean_Å": 2.86}}, "charge_e": 0.86, "volume_Å³": 2.7, "moment_μB": 0.0}, "jump_Å": 3.26, "neighbours_left_behind": 8, "other_atoms_that_moved_over_1_Å": [], "band": [[0.0, 0.0], [0.3, 0.07], [0.9, 0.39], [1.6, 0.83], [2.0, 0.98], [2.7, 0.66], [3.3, 0.38]], "other_bands'_tops_eV": ["1.09", "1.30", "1.30 (unfinished)", "1.30 (unfinished)", "1.30 (unfinished)"], "moved_with_spin": false, "rise_in_the_cell's_pressure_from_start_to_top_GPa": 0.35}, "notes_on_the_results": {"doubts": ["The host settled by 0.8 eV around this guest, so its cell is no longer quite the one that other guests met."]}}, {"cell": 2, "solution_energy_eV": {"PBEsol": -0.41, "RPBE": 0.23}, "barrier_eV": {"PBEsol": 1.3, "RPBE": 1.01}, "top_over_the_element_eV": {"PBEsol": 0.89, "RPBE": 1.24}, "end_over_start_eV": {"PBEsol": 0.4, "RPBE": 0.2}, "log10_of_the_hop's_rate_per_s": {"100 °C": {"r²SCAN": 0.5, "PBEsol": -4.7, "RPBE": -0.7, "spread": 5.2}, "400 °C": {"r²SCAN": 6.3, "PBEsol": 3.4, "RPBE": 5.6, "spread": 2.9}}, "in_r²SCAN": {"start's_distance_from_the_void_Å": 0.5, "at_the_start": {"neighbours": {"N": {"count": 3, "shortest_Å": 1.91, "mean_Å": 2.04}, "Ta": {"count": 7, "shortest_Å": 2.51, "mean_Å": 2.77}}, "charge_e": 0.82, "volume_Å³": 2.9, "moment_μB": 0.0, "atoms_near": "N 0.71 -1.59 -0.78; N -1.91 -0.13 -0.23; N 0.45 -1.04 1.97; Ta -1.60 -0.29 1.92; Ta 1.43 -0.16 -2.19; Ta -1.40 -2.15 -0.67; Ta 2.20 -1.68 0.60; N -0.58 -0.28 -2.77; Ta 1.52 0.79 2.28; Ta -2.18 1.93 0.07; N 2.88 -0.10 -0.74; Ta 0.59 2.92 -0.25; N 2.11 2.24 0.88; N 1.52 2.02 -1.97; N -1.08 2.64 -1.59; N -1.83 -2.43 1.41; N -0.31 0.98 3.20; Ta -2.03 1.04 -2.60"}, "host_atoms_displaced_over_1_Å_at_the_start": {}, "rise_in_the_cell's_pressure_on_insertion_GPa": 0.22, "estimated_change_at_a_relaxed_volume_eV": {"solution_energy": 0.0, "barrier": 0.0}, "at_the_top": {"neighbours": {"N": {"count": 5, "shortest_Å": 2.03, "mean_Å": 2.23}, "Ta": {"count": 4, "shortest_Å": 2.47, "mean_Å": 2.55}}, "charge_e": 0.85, "volume_Å³": 2.9, "moment_μB": 0.0, "atoms_near": "N 1.75 1.04 -0.02; N -0.23 -0.07 2.04; N -1.75 -0.95 -1.13; N -0.90 2.19 0.12; N 0.48 -2.14 1.02; Ta 1.83 -0.29 1.62; Ta -1.72 -1.52 0.92; Ta 0.56 1.94 -1.53; Ta -2.34 1.03 -0.91; N -2.89 0.35 1.00; N 1.68 0.68 -2.62; N 0.79 -2.87 -1.52; N -1.11 1.59 -2.74; Ta 1.47 -1.39 -2.89; N 2.96 -1.33 -1.45"}, "moving_most_across_the_top": "the guest", "at_the_end": {"neighbours": {"N": {"count": 3, "shortest_Å": 1.77, "mean_Å": 1.9}, "Ta": {"count": 7, "shortest_Å": 2.48, "mean_Å": 2.75}}, "charge_e": 0.83, "volume_Å³": 2.6, "moment_μB": 0.0}, "jump_Å": 2.89, "neighbours_left_behind": 6, "other_atoms_that_moved_over_1_Å": [], "band": [[0.0, 0.0], [0.0, 0.27], [0.1, 0.14], [0.2, 0.24], [0.8, 0.67], [1.4, 0.96], [2.0, 0.73], [2.5, 0.36], [2.9, 0.15]], "other_bands'_tops_eV": ["0.96", "1.44", "1.44 (unfinished)", "1.53 (unfinished)", "1.54 (unfinished)"], "moved_with_spin": false, "rise_in_the_cell's_pressure_from_start_to_top_GPa": -0.1}}, {"cell": 3, "solution_energy_eV": {"r²SCAN": -1.23, "PBEsol": -1.35, "RPBE": -1.0}, "barrier_eV": {"r²SCAN": 1.91, "PBEsol": 1.85, "RPBE": 1.75}, "top_over_the_element_eV": {"r²SCAN": 0.68, "PBEsol": 0.51, "RPBE": 0.74}, "end_over_start_eV": {"r²SCAN": 1.86, "PBEsol": 1.81, "RPBE": 1.7}, "log10_of_the_hop's_rate_per_s": {"100 °C": {"r²SCAN": -13.0, "PBEsol": -12.1, "RPBE": -10.7, "spread": 2.3}, "400 °C": {"r²SCAN": -1.2, "PBEsol": -0.7, "RPBE": 0.1, "spread": 1.3}}, "in_r²SCAN": {"start's_distance_from_the_void_Å": 0.4, "at_the_start": {"neighbours": {"N": {"count": 4, "shortest_Å": 2.13, "mean_Å": 2.27}, "Ta": {"count": 7, "shortest_Å": 2.77, "mean_Å": 3.11}}, "charge_e": 0.89, "volume_Å³": 3.3, "moment_μB": 0.0, "atoms_near": "N 1.04 1.52 -1.07; N -1.94 0.69 -0.87; N -0.03 0.59 2.22; N -0.28 -1.18 -2.11; N -0.55 -2.40 0.66; N 2.45 -0.67 0.72; Ta -0.67 1.45 -2.27; Ta -1.04 -1.33 2.36; Ta 2.79 1.18 0.03; Ta 1.46 -2.35 1.28; N -2.68 -0.05 1.94; Ta -2.84 1.60 0.57; Ta 0.09 -3.05 -1.32; Ta -2.38 -1.10 -2.14"}, "host_atoms_displaced_over_1_Å_at_the_start": {}, "rise_in_the_cell's_pressure_on_insertion_GPa": 0.05, "estimated_change_at_a_relaxed_volume_eV": {"solution_energy": 0.0, "barrier": -0.01}, "at_the_top": {"neighbours": {"N": {"count": 4, "shortest_Å": 2.0, "mean_Å": 2.15}, "Ta": {"count": 7, "shortest_Å": 2.36, "mean_Å": 2.82}}, "charge_e": 0.85, "volume_Å³": 2.8, "moment_μB": 0.0, "atoms_near": "N 0.10 1.13 -1.65; N 0.64 1.68 1.03; N -1.13 -1.46 -1.01; Ta -2.17 -0.82 0.46; N -2.03 1.26 0.34; N 2.00 -0.80 -1.16; Ta 1.97 1.33 -0.61; Ta 0.31 -1.07 -2.41; Ta 1.51 0.27 2.34; N 0.91 -1.73 2.17; Ta -1.07 1.66 2.19; Ta -1.47 2.47 -1.22; N 3.09 0.42 0.93; Ta -0.90 -0.93 3.12; N -1.77 -2.42 1.80"}, "moving_most_across_the_top": "the guest", "at_the_end": {"neighbours": {"N": {"count": 4, "shortest_Å": 1.85, "mean_Å": 2.01}, "Ta": {"count": 6, "shortest_Å": 2.32, "mean_Å": 2.67}}, "charge_e": 0.84, "volume_Å³": 2.6, "moment_μB": 0.0}, "jump_Å": 2.96, "neighbours_left_behind": 8, "other_atoms_that_moved_over_1_Å": [], "band": [[0.0, 0.0], [0.5, 0.09], [1.0, 0.44], [1.6, 1.11], [2.0, 1.74], [2.5, 1.95], [3.0, 1.89]], "other_bands'_tops_eV": ["1.95", "1.95", "3.45 (unfinished)", "4.80 (unfinished)", "2.59 (unfinished)"], "moved_with_spin": false, "rise_in_the_cell's_pressure_from_start_to_top_GPa": 0.7}}, {"cell": 3, "solution_energy_eV": {"r²SCAN": -1.12, "PBEsol": -1.22, "RPBE": -0.89}, "barrier_eV": {"r²SCAN": 0.62, "PBEsol": 0.67, "RPBE": 0.56}, "top_over_the_element_eV": {"r²SCAN": -0.51, "PBEsol": -0.55, "RPBE": -0.33}, "end_over_start_eV": {"r²SCAN": 0.48, "PBEsol": 0.47, "RPBE": 0.39}, "log10_of_the_hop's_rate_per_s": {"100 °C": {"r²SCAN": 4.5, "PBEsol": 3.8, "RPBE": 5.4, "spread": 1.6}, "400 °C": {"r²SCAN": 8.5, "PBEsol": 8.1, "RPBE": 9.0, "spread": 0.9}}, "in_r²SCAN": {"start's_distance_from_the_void_Å": 1.5, "at_the_start": {"neighbours": {"N": {"count": 4, "shortest_Å": 1.88, "mean_Å": 2.05}, "Ta": {"count": 6, "shortest_Å": 2.63, "mean_Å": 2.91}}, "charge_e": 0.87, "volume_Å³": 3.0, "moment_μB": 0.0, "atoms_near": "N -0.37 -1.47 -1.12; N -0.46 -0.19 1.95; N 1.96 -0.32 0.54; N -1.42 0.93 -1.48; Ta 1.37 0.50 2.19; Ta 0.07 -0.32 -2.78; Ta -1.95 2.05 0.31; Ta -2.41 -0.96 -1.32; Ta 1.79 -2.24 -0.57; N -0.20 3.00 -0.29; N 0.52 -2.93 0.88; N 2.32 -0.72 -2.17; N 0.98 1.68 -2.71; Ta -0.14 -2.17 2.56; N -3.40 0.42 0.14; N 1.18 2.54 2.07; Ta 3.51 0.23 -0.66"}, "host_atoms_displaced_over_1_Å_at_the_start": {}, "rise_in_the_cell's_pressure_on_insertion_GPa": 0.4, "estimated_change_at_a_relaxed_volume_eV": {"solution_energy": 0.0, "barrier": -0.01}, "at_the_top": {"neighbours": {"N": {"count": 4, "shortest_Å": 1.78, "mean_Å": 2.01}, "Ta": {"count": 6, "shortest_Å": 2.52, "mean_Å": 2.89}}, "charge_e": 0.86, "volume_Å³": 2.7, "moment_μB": 0.0, "atoms_near": "N 0.23 0.90 1.51; N 0.30 -0.29 -1.74; N 1.15 -1.69 0.35; N -1.92 -1.36 -0.51; Ta 0.58 -1.06 2.22; Ta -1.74 0.22 -1.98; Ta -0.26 -2.37 -1.43; N 2.71 0.80 0.02; Ta 2.47 -1.03 -1.10; Ta 2.03 1.63 1.60; N -0.78 2.12 -2.15; N -2.68 1.57 -0.46; N -1.04 -2.15 2.41; Ta -1.22 3.18 -0.31; Ta 0.77 0.90 -3.30"}, "moving_most_across_the_top": "the guest", "at_the_end": {"neighbours": {"N": {"count": 4, "shortest_Å": 1.9, "mean_Å": 2.09}, "Ta": {"count": 7, "shortest_Å": 2.65, "mean_Å": 2.94}}, "charge_e": 0.87, "volume_Å³": 2.9, "moment_μB": 0.0}, "jump_Å": 2.57, "neighbours_left_behind": 6, "other_atoms_that_moved_over_1_Å": [], "band": [[0.0, 0.0], [0.5, 0.14], [1.0, 0.39], [1.5, 0.6], [1.8, 0.58], [2.1, 0.57], [2.6, 0.5]], "other_bands'_tops_eV": ["2.42 (unfinished)", "2.65 (unfinished)", "2.89 (unfinished)"], "moved_with_spin": false, "rise_in_the_cell's_pressure_from_start_to_top_GPa": 0.58}}], "run_times": ["a search for paths on the learned potential PET-MAD-S 1.6 (118 atoms): 2,555 s on 16 vCPUs (AMD EPYC).", "r²SCAN relaxations and elastic bands in our DFT code, for a guest in a void, 12 runs (118 atoms): 26 to 130 s each on one H200.", "searches for saddles and their ends with a learned potential, and not DFT, 10 runs (118 atoms): 19 to 143 s each on one shared H100.", "r²SCAN relaxations and elastic bands in our DFT code, for a guest in a void, 7 runs (118 atoms): 25 to 90 s each on one H100.", "a search for paths on the learned potential PET-MAD-S 1.6, 4 runs (118 atoms): 1,400 to 2,008 s each on 4 vCPUs (AMD EPYC).", "searches for lower electronic states, and single points in r²SCAN, PBEsol and RPBE, in our DFT code, 10 runs (117 to 118 atoms): 43 to 128 s each on one H100.", "searches for lower electronic states, and single points in r²SCAN, PBEsol and RPBE, in our DFT code, 2 runs (117 atoms): 1,003 to 1,475 s each on 16 vCPUs (AMD EPYC).", "r²SCAN relaxations and elastic bands in our DFT code, for a guest in a void (118 atoms): 1,020 s on 16 vCPUs (Intel Xeon 6975P-C).", "r²SCAN relaxation of an element's crystal in our DFT code (1 atoms): 8 s on 8 vCPUs (AMD EPYC).", "PBEsol relaxation of an element's crystal in our DFT code (1 atoms): 7 s on 8 vCPUs (AMD EPYC).", "RPBE relaxation of an element's crystal in our DFT code (1 atoms): 6 s on 8 vCPUs (AMD EPYC).", "searches for lower electronic states, and single points in r²SCAN, PBEsol and RPBE, in our DFT code (117 atoms): 42 s on one H200."]}